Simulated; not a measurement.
{"series": "Ions by the loss of H from CHBrX, in the gas", "what_changes": "the ligand X", "about": "These values are gathered from the members' own records, and the series may have further members that aren't given here. A pair of members is compared in the methods that have both. The methods disagree on it if two put it in opposite orders, each by more than any stated margin, and it's otherwise too close to tell if one is within that margin. Signs are counted likewise. A percentage is null where the mean size is within the margin. Agreement between methods doesn't show that they're right.", "quantities": [{"quantity": "the threshold at 0 K of dissociative attachment, with the electron on what is lost, in eV", "methods_and_checks": ["A threshold is the least energy that an electron has to bring for the parts at rest, with no barrier or resonance calculated, and a negative one means that the step gives out energy. Single points in PySCF, in a triple-zeta basis with diffuse functions (quadruple zeta for CCSD(T)), on ωB97X-D3(BJ) structures, with a shared spin–orbit shift and, unless the value is vertical, zero-point energy. A member may never have been made. Each ion has the lowest form that any start reached. Other isomers weren't searched for, and may lie lower. Thresholds of attachment aren't checked against measurements."], "members": [{"member": "e⁻ + CHFBr → CFBr + H⁻ (X = F)", "ωB97M-V": 2.43, "PBE0-D3(BJ)": 2.8, "r²SCAN-D4": 2.71, "B2GP-PLYP-D3(BJ)": 2.79, "CCSD(T)": 2.48}, {"member": "e⁻ + CHClBr → CClBr + H⁻ (X = Cl)", "ωB97M-V": 2.91, "PBE0-D3(BJ)": 3.22, "r²SCAN-D4": 3.11, "B2GP-PLYP-D3(BJ)": 3.21, "CCSD(T)": 2.91}, {"member": "e⁻ + CHBrI → CBrI + H⁻ (X = I)", "ωB97M-V": 3.07, "PBE0-D3(BJ)": 3.31, "r²SCAN-D4": 3.17, "B2GP-PLYP-D3(BJ)": 3.3, "CCSD(T)": 3.02}], "agreement": {"margin": 0.05, "all methods": {"on_each_member's_sign": {"agree": 3, "disagree": 0}, "on_each_pair's_order": {"agree": 3, "disagree": 0}}, "PBE0-D3(BJ) against ωB97M-V": {"on_each_member's_sign": {"agree": 3, "disagree": 0}, "on_each_pair's_order": {"agree": 3, "disagree": 0}, "mean_difference": 0.307, "mean_absolute_difference_as_percent_of_the_mean_size": 10.9, "mean_absolute_difference_in_changes_between_members_as_percent_of_their_mean_size": 20.3}, "r²SCAN-D4 against ωB97M-V": {"on_each_member's_sign": {"agree": 3, "disagree": 0}, "on_each_pair's_order": {"agree": 3, "disagree": 0}, "mean_difference": 0.193, "mean_absolute_difference_as_percent_of_the_mean_size": 6.9, "mean_absolute_difference_in_changes_between_members_as_percent_of_their_mean_size": 28.1}, "B2GP-PLYP-D3(BJ) against ωB97M-V": {"on_each_member's_sign": {"agree": 3, "disagree": 0}, "on_each_pair's_order": {"agree": 3, "disagree": 0}, "mean_difference": 0.297, "mean_absolute_difference_as_percent_of_the_mean_size": 10.6, "mean_absolute_difference_in_changes_between_members_as_percent_of_their_mean_size": 20.3}, "CCSD(T) against ωB97M-V": {"on_each_member's_sign": {"agree": 3, "disagree": 0}, "on_each_pair's_order": {"agree": 3, "disagree": 0}, "mean_difference": 0.0, "mean_absolute_difference_as_percent_of_the_mean_size": 1.2, "mean_absolute_difference_in_changes_between_members_as_percent_of_their_mean_size": 15.6}}}, {"quantity": "the threshold at 0 K of dissociative ionisation, in eV", "methods_and_checks": ["A threshold is the least energy that an electron has to bring for the parts at rest, with no barrier or resonance calculated, and a negative one means that the step gives out energy. Single points in PySCF, in a triple-zeta basis with diffuse functions (quadruple zeta for CCSD(T)), on ωB97X-D3(BJ) structures, with a shared spin–orbit shift and, unless the value is vertical, zero-point energy. A member may never have been made. Each ion has the lowest form that any start reached. Other isomers weren't searched for, and may lie lower. The check that follows covers only the members that are marked as within it. On 16 measured thresholds of dissociative ionisation (of halomethanes, three hydrides and three carbonyls), ωB97M-V is off by a mean of 0.25 eV (2.1%), which passes the limit of 3% that was set beforehand, as do its trends."], "members": [{"member": "e⁻ + CHFBr → CFBr⁺ + H + 2 e⁻ (X = F)", "ωB97M-V": 13.04, "PBE0-D3(BJ)": 13.03, "r²SCAN-D4": 12.98, "B2GP-PLYP-D3(BJ)": 13.0, "CCSD(T)": 13.07}, {"member": "e⁻ + CHClBr → CClBr⁺ + H + 2 e⁻ (X = Cl)", "ωB97M-V": 12.65, "PBE0-D3(BJ)": 12.59, "r²SCAN-D4": 12.52, "B2GP-PLYP-D3(BJ)": 12.54, "CCSD(T)": 12.66}, {"member": "e⁻ + CHBrI → CBrI⁺ + H + 2 e⁻ (X = I)", "ωB97M-V": 12.3, "PBE0-D3(BJ)": 12.18, "r²SCAN-D4": 12.09, "B2GP-PLYP-D3(BJ)": 12.1, "CCSD(T)": 12.21}], "agreement": {"margin": 0.05, "all methods": {"on_each_member's_sign": {"agree": 3, "disagree": 0}, "on_each_pair's_order": {"agree": 3, "disagree": 0}}, "PBE0-D3(BJ) against ωB97M-V": {"on_each_member's_sign": {"agree": 3, "disagree": 0}, "on_each_pair's_order": {"agree": 3, "disagree": 0}, "mean_difference": -0.0633, "mean_absolute_difference_as_percent_of_the_mean_size": 0.5, "mean_absolute_difference_in_changes_between_members_as_percent_of_their_mean_size": 14.9}, "r²SCAN-D4 against ωB97M-V": {"on_each_member's_sign": {"agree": 3, "disagree": 0}, "on_each_pair's_order": {"agree": 3, "disagree": 0}, "mean_difference": -0.133, "mean_absolute_difference_as_percent_of_the_mean_size": 1.1, "mean_absolute_difference_in_changes_between_members_as_percent_of_their_mean_size": 20.3}, "B2GP-PLYP-D3(BJ) against ωB97M-V": {"on_each_member's_sign": {"agree": 3, "disagree": 0}, "on_each_pair's_order": {"agree": 3, "disagree": 0}, "mean_difference": -0.117, "mean_absolute_difference_as_percent_of_the_mean_size": 0.9, "mean_absolute_difference_in_changes_between_members_as_percent_of_their_mean_size": 21.6}, "CCSD(T) against ωB97M-V": {"on_each_member's_sign": {"agree": 3, "disagree": 0}, "on_each_pair's_order": {"agree": 3, "disagree": 0}, "mean_difference": -0.0167, "mean_absolute_difference_as_percent_of_the_mean_size": 0.3, "mean_absolute_difference_in_changes_between_members_as_percent_of_their_mean_size": 16.2}}}, {"quantity": "the threshold at 0 K of dissociative attachment, with the electron on what remains, in eV", "methods_and_checks": ["A threshold is the least energy that an electron has to bring for the parts at rest, with no barrier or resonance calculated, and a negative one means that the step gives out energy. Single points in PySCF, in a triple-zeta basis with diffuse functions (quadruple zeta for CCSD(T)), on ωB97X-D3(BJ) structures, with a shared spin–orbit shift and, unless the value is vertical, zero-point energy. A member may never have been made. Each ion has the lowest form that any start reached. Other isomers weren't searched for, and may lie lower. Thresholds of attachment aren't checked against measurements."], "members": [{"member": "e⁻ + CHFBr → CFBr⁻ + H (X = F)", "ωB97M-V": 1.94, "PBE0-D3(BJ)": 1.98, "r²SCAN-D4": 1.9, "B2GP-PLYP-D3(BJ)": 1.94, "CCSD(T)": 1.93}, {"member": "e⁻ + CHClBr → CClBr⁻ + H (X = Cl)", "ωB97M-V": 1.96, "PBE0-D3(BJ)": 1.94, "r²SCAN-D4": 1.84, "B2GP-PLYP-D3(BJ)": 1.92, "CCSD(T)": 1.88}, {"member": "e⁻ + CHBrI → CBrI⁻ + H (X = I)", "ωB97M-V": 1.77, "PBE0-D3(BJ)": 1.71, "r²SCAN-D4": 1.61, "B2GP-PLYP-D3(BJ)": 1.71, "CCSD(T)": 1.67}], "agreement": {"margin": 0.05, "all methods": {"on_each_member's_sign": {"agree": 3, "disagree": 0}, "on_each_pair's_order": {"agree": 2, "disagree": 0, "too_close_to_tell": 1}}, "PBE0-D3(BJ) against ωB97M-V": {"on_each_member's_sign": {"agree": 3, "disagree": 0}, "on_each_pair's_order": {"agree": 2, "disagree": 0, "too_close_to_tell": 1}, "mean_difference": -0.0133, "mean_absolute_difference_as_percent_of_the_mean_size": 2.1, "mean_absolute_difference_in_changes_between_members_as_percent_of_their_mean_size": 52.6}, "r²SCAN-D4 against ωB97M-V": {"on_each_member's_sign": {"agree": 3, "disagree": 0}, "on_each_pair's_order": {"agree": 2, "disagree": 0, "too_close_to_tell": 1}, "mean_difference": -0.107, "mean_absolute_difference_as_percent_of_the_mean_size": 5.6, "mean_absolute_difference_in_changes_between_members_as_percent_of_their_mean_size": 63.2}, "B2GP-PLYP-D3(BJ) against ωB97M-V": {"on_each_member's_sign": {"agree": 3, "disagree": 0}, "on_each_pair's_order": {"agree": 2, "disagree": 0, "too_close_to_tell": 1}, "mean_difference": -0.0333, "mean_absolute_difference_as_percent_of_the_mean_size": 1.8, "mean_absolute_difference_in_changes_between_members_as_percent_of_their_mean_size": 31.6}, "CCSD(T) against ωB97M-V": {"on_each_member's_sign": {"agree": 3, "disagree": 0}, "on_each_pair's_order": {"agree": 2, "disagree": 0, "too_close_to_tell": 1}, "mean_difference": -0.0633, "mean_absolute_difference_as_percent_of_the_mean_size": 3.4, "mean_absolute_difference_in_changes_between_members_as_percent_of_their_mean_size": 47.4}}}]}